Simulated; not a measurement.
{"property": "hyperfine couplings of a paramagnetic defect, as ESR and ENDOR would see them", "host": "silicon", "formula": "Si", "defect": "Ge on a site of Si next to N on a site of Si", "symbol": "Ge_Si–N_Si", "charge": 0, "spin_S": "1/2", "method": "Every coupling is calculated by DFT, and not measured, in the plane-wave PAW program VASP 6.6.1 (a patched build), with the tensors as in Szász, Hornos, Marsman and Gali (Phys. Rev. B 88, 075202). Each is under its method's name: the screened hybrid HSE06; DD-PBE0, an unscreened hybrid with a share of 1/ε∞ = 0.089 of exact exchange (with ε∞ from HSE06 in our DFT code); the meta-GGA r²SCAN; or the GGA PBEsol. With less exact exchange a trapped carrier tends to spread further. The cell has 216 sites, on r²SCAN's lattice from our DFT code, with the Γ point alone, a cutoff of 400 eV and the PAW files Ge_GW, N and Si_GW. The starting structure and the spin came from an earlier search over sites, shapes and spins, in r²SCAN and HSE06 in our DFT code. HSE06 relaxed it at that spin, aiming at forces under 0.05 eV/Å. Each method was then made self-consistent at that one structure and spin, from HSE06's orbitals. To show the one k-point's error, which is probably smaller in the hybrids, PBEsol was also run on a 2×2×2 Monkhorst–Pack mesh. The contact term includes VASP's perturbative term for the core's polarisation at N, which VASP finds with a GGA's potential in every method. It leaves out the frozen core's polarisation at Ge and Si. No quadrupole coupling is given for Ge, as the field gradient there depends too much on the PAW file or on spin–orbit coupling. The calculation is scalar-relativistic, with no spin–orbit coupling, and so has no g shift and no orbital term. It has no vibrations either. Nuclear spins, moments and abundances are from EasySpin's table, after Stone (IAEA INDC(NDS)-0658 and 0650).", "lab_check": "For nuclei other than transition-metal guests' own, the method passed its check against 73 measured couplings of 45 centres: HSE06's median error in a coupling's size was 7%, with 65 within 30%. DD-PBE0's was 7%, r²SCAN's 10% and PBEsol's 19%. HSE06's median error in 16 measured quadrupole couplings' sizes was 8%, and 58 of 71 centres had the point group of their source's model. Signs weren't checked, and many of the measured values were read from abstracts or from others' tables. Another 8 measured centres have no finished calculation.", "known_error": "In tests in HSE06 on a few centres, the largest coupling of the atom with the most spin changed by up to 7% in a cell twice as large (5 centres, in SiC, AlN, Si₃N₄ and HfO₂), by up to 3% with a higher cutoff and finer grids (9 centres), and by under 1% when relaxed further (10). In the first two of those tests, weaker couplings changed by up to 11% and 6%. All of those were at the Γ point. For five more centres in smaller cells of InGaZnO₄, In₂O₃ and ZnO, three of them at a mean-value point, the higher cutoff and finer grids changed none by over 4%. In narrower gaps the spin reaches further, and the errors are larger: for Se⁺ in Si, in PBEsol, 512 sites on a mesh changed the nearest Si's coupling by about 20%, and a weaker one by over a factor of two. Each PAW file was tested on a few small radicals or free ions, against all-electron X2C in PySCF in the same functional, with the coupling's operator by our own code. Each isotope below has VASP's error in a for the worst test with s-like spin, and for the worst with pure p or d spin, whose a comes from polarisation alone, where there was such a test. Those errors are percentages of the all-electron HSE06 value, and a positive one lies on the side away from zero. With p or d spin, much of r²SCAN's and PBEsol's difference from HSE06 in a is this error in the core's treatment, so b and the atoms' spins compare the functionals more fairly. The field gradients weren't tested in that way. Quadrupole couplings of B, Zn, Ga, Ge and In may be somewhat off. Searching 61 defects again, with three times the random moves, found a lower state at 7 of their 183 stable charges (4%).", "definitions": "Couplings are for H = S·A·I, with the state's whole spin S, and include the sign of the isotope's magnetic moment. The isotropic part a is the contact term. The axial part b is half of the dipolar principal value of largest size, so an axial tensor has a + 2b along its axis and a − b across it. At g = 2, 28.0 MHz splits a line by 1 mT. Vzz is the electric field gradient's principal value of largest size, and η is |Vxx − Vyy|/|Vzz|. In the methods other than HSE06, b and Vzz are from the principal values whose axes lie nearest to HSE06's. An atom's spin is the net spin, in electrons, of all the space that is nearer to it than to any other atom, so a vacancy's is shared among its neighbours. The parts by angular momentum are those within its PAW sphere, which misses much of a diffuse orbital and can take in some of a neighbour's. Places are in Å from the defect's middle. They and the axes are in the Cartesian frame of the primitive cell below. A small v is a vacancy.", "notes": ["In PBEsol the largest coupling of the atom with the most spin differs between the one k-point and the mesh by 20% of the larger, so the other methods' values may be rough too."], "structure_in_HSE06": {"in_words": "One Ge lies on a 4-fold site of Si, with 3 Si at 2.37 Å. One N lies 0.58 Å from a 4-fold site of Si, with 3 Si at 1.84 Å. Those two atoms are 3.09 Å apart.", "atoms_as_element_x_y_z_spin": ["Ge -0.89 0.89 0.89 0.51", "N 0.89 -0.89 -0.89 0.08", "Si -0.46 -1.78 -1.77 0.01", "Si 1.77 0.46 -1.77 0.01", "Si 1.77 -1.78 0.47 0.01", "Si -2.22 2.22 -0.56 0.04", "Si 0.56 2.22 2.22 0.04", "Si -2.22 -0.56 2.22 0.04"]}, "spin_on_all_atoms_by_element": {"HSE06": {"Ge": 0.51, "N": 0.08, "Si": 0.41}, "DD-PBE0": {"Ge": 0.45, "N": 0.07, "Si": 0.48}, "r²SCAN": {"Ge": 0.48, "N": 0.07, "Si": 0.44}, "PBEsol": {"Ge": 0.36, "N": 0.06, "Si": 0.57}, "PBEsol on the mesh": {"Ge": 0.41, "N": 0.08, "Si": 0.51}}, "isotopes": {"⁷³Ge": {"I": "9/2", "γ/2π_MHz/T": -1.49, "Q_barn": -0.19, "natural_abundance_percent": 7.73, "tests_on_radicals": {"with s-like spin": {"all_electron_a_in_HSE06_MHz": -209, "VASP's_error_percent": {"HSE06": 1, "r²SCAN": -2, "PBEsol": 1}}, "with pure p spin": {"all_electron_a_in_HSE06_MHz": -60.2, "VASP's_error_percent": {"HSE06": -3, "r²SCAN": -14, "PBEsol": 0}}, "VASP's_error_in_b_in_HSE06_percent": 1}}, "¹⁴N": {"I": "1", "γ/2π_MHz/T": 3.078, "Q_barn": 0.02044, "natural_abundance_percent": 99.632, "tests_on_radicals": {"with s-like spin": {"all_electron_a_in_HSE06_MHz": 127, "VASP's_error_percent": {"HSE06": 2, "r²SCAN": 13, "PBEsol": 5}}, "with pure p spin": {"all_electron_a_in_HSE06_MHz": 26.2, "VASP's_error_percent": {"HSE06": 6, "r²SCAN": 67, "PBEsol": 22}}, "VASP's_error_in_b_in_HSE06_percent": 3}}, "²⁹Si": {"I": "1/2", "γ/2π_MHz/T": -8.465, "natural_abundance_percent": 4.6832, "tests_on_radicals": {"with s-like spin": {"all_electron_a_in_HSE06_MHz": -416, "VASP's_error_percent": {"HSE06": 1, "r²SCAN": -5, "PBEsol": 2}}, "with pure p spin": {"all_electron_a_in_HSE06_MHz": -145, "VASP's_error_percent": {"HSE06": 3, "r²SCAN": -15, "PBEsol": 8}}, "VASP's_error_in_b_in_HSE06_percent": -1}}}, "about_the_shells": "No symmetry was imposed on the runs. The approximate point group has those of the crystal's operations that keep the nearby atoms within 0.07 Å (0.2 Å in a flexible network, if its bonds match), and the main spins and their couplings within 15%, in HSE06 or on a mesh if one was run. Spins and tensors are averaged over it, since the supercell and its k-point often have less symmetry than the defect. Where they split like nuclei by more than that, the group found is too low. A shell is the nuclei of one element that lie about as far from the defect's middle and whose principal values match within about 5% of the largest, by symmetry or by chance. Its values are their mean, and its place, neighbours and axis are those of one of them. Only the defect's own atoms, those with the most spin and the most strongly coupled are given, and none that lies nearly as close to the defect's image in the next cell. The values are for one frozen structure, whose spin can be gathered on fewer atoms than ESR finds. A real centre that hops or tunnels between like distortions shows their average, and one on another of the host's sites may differ.", "approximate_point_group": "C3v", "shells": [{"nucleus": "⁷³Ge", "count": 1, "role": "the defect's own and the one with the most spin in HSE06", "place_Å": "-0.89 0.89 0.89", "neighbours": "3 Si at 2.37 Å", "spin_on_each_atom": {"HSE06": 0.508, "DD-PBE0": 0.452, "r²SCAN": 0.485, "PBEsol": 0.363, "PBEsol on the mesh": 0.411}, "spin_in_its_sphere_in_HSE06": {"s": 0.034, "p": 0.243, "d": -0.002}, "isotropic_a_MHz": {"HSE06": -105, "DD-PBE0": -82.4, "r²SCAN": -93.8, "PBEsol": -57.9, "PBEsol on the mesh": -77.1}, "axial_b_MHz": {"HSE06": -25.0, "DD-PBE0": -22.6, "r²SCAN": -24.6, "PBEsol": -18.2, "PBEsol on the mesh": -20.6}, "principal_values_in_HSE06_MHz": [-155, -79.6, -79.6], "axis_of_b_in_HSE06": "0.58 -0.58 -0.58"}, {"nucleus": "¹⁴N", "count": 1, "role": "the defect's own", "place_Å": "0.89 -0.89 -0.89", "from_the_nearest_atom_with_the_most_spin_Å": 3.09, "neighbours": "3 Si at 1.84 Å", "spin_on_each_atom": {"HSE06": 0.076, "DD-PBE0": 0.073, "r²SCAN": 0.075, "PBEsol": 0.064, "PBEsol on the mesh": 0.079}, "spin_in_its_sphere_in_HSE06": {"s": 0.012, "p": 0.032}, "isotropic_a_MHz": {"HSE06": 37.4, "DD-PBE0": 40.1, "r²SCAN": 40.8, "PBEsol": 43.3, "PBEsol on the mesh": 34.7}, "core's_part_of_a_in_HSE06_MHz": -1.66, "axial_b_MHz": {"HSE06": 2.35, "DD-PBE0": 2.1, "r²SCAN": 2.38, "PBEsol": 1.45, "PBEsol on the mesh": 2.5}, "principal_values_in_HSE06_MHz": [42.1, 35.1, 35.1], "axis_of_b_in_HSE06": "0.58 -0.58 -0.58", "quadrupole_coupling_eQVzz/h_MHz": {"HSE06": -3.07, "DD-PBE0": -2.89, "r²SCAN": -2.95, "PBEsol": -2.63, "PBEsol on the mesh": -2.69}, "η_in_HSE06": 0.0}, {"nucleus": "²⁹Si", "count": 3, "place_Å": "-0.83 3.56 3.56", "from_the_nearest_atom_with_the_most_spin_Å": 3.77, "neighbours": "4 Si at 2.35 Å", "spin_on_each_atom": {"HSE06": 0.035, "DD-PBE0": 0.035, "r²SCAN": 0.034, "PBEsol": 0.034, "PBEsol on the mesh": 0.035}, "spin_in_its_sphere_in_HSE06": {"s": 0.003, "p": 0.01, "d": 0.002}, "isotropic_a_MHz": {"HSE06": -30.3, "DD-PBE0": -27.6, "r²SCAN": -30.8, "PBEsol": -23.4, "PBEsol on the mesh": -23.2}, "axial_b_MHz": {"HSE06": -3.77, "DD-PBE0": -3.71, "r²SCAN": -3.86, "PBEsol": -3.53, "PBEsol on the mesh": -3.62}, "principal_values_in_HSE06_MHz": [-37.8, -27.2, -25.8], "axis_of_b_in_HSE06": "0.66 -0.53 -0.53"}, {"nucleus": "²⁹Si", "count": 3, "place_Å": "0.55 4.91 4.91", "from_the_nearest_atom_with_the_most_spin_Å": 5.86, "neighbours": "4 Si at 2.35 to 2.36 Å", "spin_on_each_atom": {"HSE06": 0.019, "DD-PBE0": 0.019, "r²SCAN": 0.02, "PBEsol": 0.018, "PBEsol on the mesh": 0.02}, "spin_in_its_sphere_in_HSE06": {"s": 0.002, "p": 0.006}, "isotropic_a_MHz": {"HSE06": -19.3, "DD-PBE0": -19.5, "r²SCAN": -20.3, "PBEsol": -18.8, "PBEsol on the mesh": -20.1}, "axial_b_MHz": {"HSE06": -2.09, "DD-PBE0": -2.07, "r²SCAN": -2.15, "PBEsol": -1.88, "PBEsol on the mesh": -2.16}, "principal_values_in_HSE06_MHz": [-23.5, -17.5, -16.9], "axis_of_b_in_HSE06": "0.60 0.56 0.56"}, {"nucleus": "²⁹Si", "count": 3, "place_Å": "0.56 2.22 2.22", "from_the_nearest_atom_with_the_most_spin_Å": 2.37, "neighbours": "3 Si at 2.34 to 2.35 Å and 1 Ge at 2.37 Å", "spin_on_each_atom": {"HSE06": 0.037, "DD-PBE0": 0.037, "r²SCAN": 0.033, "PBEsol": 0.034, "PBEsol on the mesh": 0.04}, "spin_in_its_sphere_in_HSE06": {"s": -0.001, "p": 0.004, "d": 0.005}, "isotropic_a_MHz": {"HSE06": 5.79, "DD-PBE0": 5.37, "r²SCAN": 3.61, "PBEsol": 4.17, "PBEsol on the mesh": 3.48}, "axial_b_MHz": {"HSE06": -2.58, "DD-PBE0": -2.63, "r²SCAN": -2.54, "PBEsol": -2.37, "PBEsol on the mesh": -2.81}, "principal_values_in_HSE06_MHz": [9.19, 7.56, 0.64], "axis_of_b_in_HSE06": "0.42 0.64 0.64"}, {"nucleus": "²⁹Si", "count": 3, "place_Å": "-0.81 6.27 6.27", "from_the_nearest_atom_with_the_most_spin_Å": 7.6, "neighbours": "4 Si at 2.35 to 2.36 Å", "spin_on_each_atom": {"HSE06": 0.007, "DD-PBE0": 0.008, "r²SCAN": 0.008, "PBEsol": 0.009, "PBEsol on the mesh": 0.009}, "spin_in_its_sphere_in_HSE06": {"s": 0.001, "p": 0.002}, "isotropic_a_MHz": {"HSE06": -6.71, "DD-PBE0": -6.74, "r²SCAN": -7.43, "PBEsol": -6.12, "PBEsol on the mesh": -5.96}, "axial_b_MHz": {"HSE06": -0.73, "DD-PBE0": -0.78, "r²SCAN": -0.83, "PBEsol": -0.89, "PBEsol on the mesh": -0.92}, "principal_values_in_HSE06_MHz": [-8.17, -6.16, -5.8], "axis_of_b_in_HSE06": "0.66 -0.53 -0.53"}, {"nucleus": "²⁹Si", "count": 3, "caution": "Some of these results are doubtful; see the notes after them.", "place_Å": "-0.79 -4.62 -4.62", "from_the_nearest_atom_with_the_most_spin_Å": 7.8, "neighbours": "4 Si at 2.35 to 2.36 Å", "spin_on_each_atom": {"HSE06": 0.003, "DD-PBE0": 0.004, "r²SCAN": 0.004, "PBEsol": 0.005, "PBEsol on the mesh": 0.003}, "spin_in_its_sphere_in_HSE06": {"s": 0.001, "p": 0.001}, "isotropic_a_MHz": {"HSE06": -4.6, "DD-PBE0": -6.1, "r²SCAN": -5.82, "PBEsol": -7.82, "PBEsol on the mesh": -3.85}, "axial_b_MHz": {"HSE06": -0.19, "DD-PBE0": -0.26, "r²SCAN": -0.27, "PBEsol": -0.37, "PBEsol on the mesh": -0.24}, "principal_values_in_HSE06_MHz": [-4.98, -4.42, -4.38], "axis_of_b_in_HSE06": "0.92 0.28 0.28", "notes_on_the_results": {"caution": ["Between the one k-point and the mesh, PBEsol differs by over a third in this shell's largest hyperfine coupling, so every method is rough there."]}}, {"nucleus": "²⁹Si", "count": 6, "place_Å": "-3.51 -1.91 0.81", "from_the_nearest_atom_with_the_most_spin_Å": 3.84, "neighbours": "4 Si at 2.34 to 2.36 Å", "spin_on_each_atom": {"HSE06": 0.002, "DD-PBE0": 0.003, "r²SCAN": 0.003, "PBEsol": 0.004, "PBEsol on the mesh": 0.004}, "isotropic_a_MHz": {"HSE06": -4.31, "DD-PBE0": -4.46, "r²SCAN": -4.9, "PBEsol": -4.09, "PBEsol on the mesh": -5.33}, "axial_b_MHz": {"HSE06": 0.24, "DD-PBE0": 0.24, "r²SCAN": 0.28, "PBEsol": 0.23, "PBEsol on the mesh": 0.25}, "principal_values_in_HSE06_MHz": [-4.76, -4.35, -3.82]}], "agreement_between_methods": {"about": "Each is against HSE06. The overlap is 1 − Σ|s − s′|/Σ(|s| + |s′|) over all atoms, and is 1 where their spins are the same. The counts and the mean are over the shells above that have a principal value of 5 MHz or more in HSE06, and the mean is of the changes' sizes, in the principal value whose axis lies nearest to that of HSE06's largest.", "DD-PBE0": {"overlap_of_the_atoms'_spins": 0.94, "shells_with_the_same_sign_of_a": "6 of 6", "same_strongest_shell": true, "mean_change_in_the_largest_principal_value_percent": 6}, "r²SCAN": {"overlap_of_the_atoms'_spins": 0.96, "shells_with_the_same_sign_of_a": "6 of 6", "same_strongest_shell": true, "mean_change_in_the_largest_principal_value_percent": 10}, "PBEsol": {"overlap_of_the_atoms'_spins": 0.83, "shells_with_the_same_sign_of_a": "6 of 6", "same_strongest_shell": true, "mean_change_in_the_largest_principal_value_percent": 17}}, "host_crystal": {"space_group": "Fd-3m", "primitive_cell_Å": ["0.0000 2.7221 -2.7221", "-2.7221 -2.7221 0.0000", "0.0000 2.7221 2.7221"], "supercell_matrix": [[-3, -6, -3], [-3, 0, 3], [-3, 0, -3]], "nearest_image_Å": 16.3}, "run_times": ["a rough start in PBEsol or PBEsol+U, an HSE06 relaxation, and the couplings in HSE06 and then in the three other methods, and in PBEsol on a mesh, in VASP (216 atoms): 4,604 s on 32 vCPUs (Intel Xeon)."]}